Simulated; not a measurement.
{"formula": "K3HgMn2Cl9", "space_group": "P-3m1", "property": "magnetic ordering temperature, exchange couplings and magnons", "method": {"name": "r²SCAN+U+rVV10 (U = 1.7 eV on Mn) fit to collinear orders' energies, with a classical Monte Carlo", "program": "The DFT code and UppASD 6.0.2", "known_error": "On oxides and fluorides with a U it was mostly too low, and came within a quarter of the measured ordering temperature for 7 of 9 in our first test but only 1 of 11 in a second, where it gave 0.1 to 2 times the measured one, and it was far too high for a ferromagnetic iodide."}, "notes": ["The couplings are from the energies of collinear orders, with the relaxed crystal held. 12 runs were made, in cells of up to 30 atoms. The k-meshes have 16 to 36 points.", "The magnons are from linear spin-wave theory without anisotropy.", "The Curie–Weiss temperature is much rougher than an ordering temperature, and can have the wrong sign where couplings compete.", "A coupling's neighbours are the number of such pairs that an atom of its first site has, on average.", "With the same couplings, quantum spins S would have mean-field and Curie–Weiss temperatures (S + 1)/S times as large as these classical ones.", "With a U the couplings and magnons may still be too strong. Classical spins order too low, which can hide that in the temperature.", "The values leave out spin–orbit coupling.", "The remaining notes are on the crystal's structure and ground state.", "In our tests on five chlorides and bromides, the gap in r²SCAN with a U was up to 1.5 eV too narrow.", "r²SCAN+U+rVV10 can choose the wrong magnetic order, or give one to a crystal that really has none."], "caution": "Some of these results are doubtful; see the notes after them.", "values": {"neel_temperature_K": 50, "mean_field_temperature_K": 98, "curie_weiss_temperature_K": -177, "model_keeps_the_order": true, "magnon_bandwidth_meV": 13, "fastest_magnon_speed_km_per_s": 8.4, "slowest_magnon_speed_km_per_s": 2.3, "mean_spins_with_what_they_induce_μB": {"Mn": 5.0}, "chief_couplings": [{"pair": "Mn–Mn", "distance_Å": 4.99, "neighbours": 3, "spins": "opposed", "J_meV": -8.7}, {"pair": "Mn–Mn", "distance_Å": 7.17, "neighbours": 6, "spins": "parallel", "J_meV": -1.7}, {"pair": "Mn–Mn", "distance_Å": 7.29, "neighbours": 3, "spins": "opposed", "J_meV": -3.1}]}, "structure": {"cell": {"a": 7.169, "c": 8.8}, "sites": [["K", "1a", 0, 0, 0], ["K", "2d", "1/3", "2/3", 0.3363], ["Hg", "1b", 0, 0, 0.5], ["Mn", "2d", "1/3", "2/3", 0.8412], ["Cl", "3e", 0.5, 0, 0], ["Cl", "6i", 0.1711, 0.8289, 0.6744]], "relaxed_in": "r²SCAN+U+rVV10 (U = 1.7 eV on Mn)", "starting_structure": "a calculated one from the Alexandria database"}, "ground_state": {"method": "r²SCAN+U+rVV10", "program": "dft", "energy_above_hull_meV_per_atom": 50, "magnetic_order": "antiferromagnetic"}, "notes_on_the_results": {"notes": ["They are fitted to E = −Σ J e·e over pairs of unit vectors, so a positive J favours parallel spins. There are 5 couplings, out to 8.8 Å, which take in those of longer bonds. Of the couplings, 2 are too small to tell from none, and taken as none. The fit misses the energies by 0.47 meV per spin, where those energies span 35 meV per spin. So large a misfit could hide weak couplings that matter, so the results are rough.", "All of one atom's couplings add up to: Mn +25.3 meV. In such a sum each counts as positive where it favours this order. In the model, parallel spins lie 36 meV per spin above this order, with the structure held.", "In the model this order is stable against every small turn, so no spiral, canting or other order lies lower."]}, "run_times": {"this_property": ["r²SCAN+U+rVV10 single point, 2 runs (15 atoms, 36 k-points, spin-polarised): 16 to 23 s each on 4 vCPUs (Intel Xeon).", "r²SCAN+U+rVV10 single point, 10 runs (30 atoms, spin-polarised): from 7 s to 26 s (both of those: 18 k-points) on 16 vCPUs, summing to 2.5 min.", "UppASD, classical Heisenberg Monte Carlo temperature scan with the model's ground state and spin waves (2 spins and 12 couplings per cell, supercells of some thousands of spins): 21 s on 16 vCPUs (AMD EPYC).", "Together these used 48 vCPU-minutes."]}}